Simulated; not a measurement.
{"formula": "BaCaAl4O8", "space_group": "Imm2", "property": "band gap", "method": {"name": "HSE06, without phonons or spin–orbit coupling, but for the values that name the coupling", "program": "dft"}, "notes": ["Coordinates of k are in the reciprocal axes of the conventional cell."], "structure": {"cell": {"a": 8.147, "b": 9.03, "c": 5}, "sites": [["Ba", "2a", 0, 0, 0], ["Ca", "2b", 0, 0.5, 0.4321], ["Al", "8e", 0.2047, 0.333, 0.9572], ["O", "4c", 0.2046, 0, 0.5592], ["O", "4d", 0, 0.3304, 0.0639], ["O", "8e", 0.2077, 0.3253, 0.6048]], "relaxed_in": "r²SCAN", "starting_structure": "a calculated one, made by putting other elements into a structure from the Materials Project or the Crystallography Open Database and relaxing it with the learned potential PET-OMat"}, "values": {"band_gap_eV": 6.34, "gap_type": "indirect", "valence_top_at": "zone-boundary point k = (0, 0.5, 0.5)", "conduction_bottom_at": "Γ", "least_direct_gap_eV": 6.68, "least_direct_gap_at": "Γ", "band_gap_with_spin_orbit_eV": 6.34}, "ground_state": {"method": "r²SCAN", "program": "dft", "energy_above_hull_meV_per_atom": 0, "band_gap_eV": 5.35, "magnetic_order": "none"}, "notes_on_the_results": {"notes": ["Spin–orbit coupling doesn't change the gap in r²SCAN on this structure, and so is taken not to change HSE06's."], "on_the_method": {"known_error": "In our tests on 19 crystals other than halides to which it gave over 6 eV, HSE06 missed the measured gap, mostly an edge of absorption, by 0.65 eV on average, and was usually too narrow."}}, "run_times": {"this_property": ["HSE06 single point with band energies (14 atoms, 32 k-points, bands at 1 k-point): 19 s on 16 vCPUs (AMD EPYC).", "r²SCAN+SOC single point with band energies (14 atoms, 45 k-points, with a search for the band edges over many further k-points): 24 s on 16 vCPUs (AMD EPYC).", "Together these used 11 vCPU-minutes.", "Of these, the runs added for a study of the band edges with spin–orbit coupling (methods run: r²SCAN+SOC) used 6.4 vCPU-minutes.", "A calculation may also rest on runs that weren't added for it."]}}